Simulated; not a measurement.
{"step": "H2O* + Br* → HBr* + OH*", "face": "Mo(321)", "about": "Part of a network of reactions for the thermal atomic layer deposition of Mo on itself. The slab was cut from the crystal at rev-vdW-DF2's lattice (a = 3.149 Å), and is 8.2 Å thick, with its lowest 45% of atoms held. It has narrow (110) terraces, between close-packed steps. In rev-vdW-DF2's tests of this slab with Cl, CO and an adatom, a finer k-mesh than the energies' moved an energy of adsorption by up to 0.02 eV (0.9%), a wider cell (where the site was the same) by 0.010 eV (0.5%), and more held layers by 0.007 eV (0.4%), where the percentages are of those energies' mean size.", "method": "Plane-wave PAW DFT in our DFT code. rev-vdW-DF2 made the structures and vibrations, from starts that learned potentials proposed, and r²SCAN+rVV10, optB88-vdW and RPBE are single points on those structures. optB88-vdW is close kin to rev-vdW-DF2, so their agreement shows little, and RPBE has no dispersion, so it binds large fragments too weakly. A star marks what is adsorbed. Each fragment is alone in its cell on a clean face, where a film that grows is crowded and rough. Energies are electronic, with no zero-point energy unless they say so. The slab is Mo66, with its lowest 30 atoms held, in a cell of 1.11 nm² by 25 Å, with a dipole correction. Its k-mesh is 2×2 shifted for structures and 3×3 for energies, which are extrapolated from a Gaussian smearing of 0.2 eV. Each energy had a search for lower electronic states. rev-vdW-DF2's also tested for a magnet, and the other methods have spin only where it found one. Wavenumbers are with the slab held still, so by the reduced mass the stretch of a bond to one of its atoms is too low, by up to about half where that atom is much the lighter. Reactants and products are each at their lowest found, and apart, from runs that aren't among those timed here. Atoms count as bonded within 1.22 times the sum of their covalent radii plus 0.1 Å, and hollows of different stacking aren't told apart.", "search": "The learned potential PET-MAD began 18 scans and 40 guesses with the bonds half made, and refined the lowest, which it also tried at 24 other places. Another learned potential climbed from 32 copies of the lowest tops. DFT tried 3 of the lowest paths, and a lower one may exist. Moves between sites and conformers are taken to be faster than the step. One calculator jumped between all these structures, which is the likely cause of any warning on its trajectory's energy.", "known_errors": ["Against 15 barriers of small molecules on Ru, Rh, Ir and NiAl, derived from measurements (three are those of functionals that match molecular beams, one of them RPBE), the mean absolute error was 0.41 eV (46% of the mean size) in rev-vdW-DF2, 0.50 (55%) in r²SCAN+rVV10, 0.35 (39%) in optB88-vdW and 0.16 (18%) in RPBE. On average rev-vdW-DF2 put the 7 from the gas 0.56 eV (77%) too low, the 5 splittings on the surface 0.29 eV (31%) too low and the 3 recombinations 0.28 eV (22%) too high. In rev-vdW-DF2, 29 differences between them of over 0.2 eV (0.87 on average) were 58% off, and 86% had the right sign. So rev-vdW-DF2 missed our pass mark (0.2 eV and 25%, with differences under 50% off and 85% right in sign). RPBE met it. Trends between faces are barely tested. No measured case had a halogen, a precursor or a large ligand, or was on Mo or a silicide.", "A random 162 steps were searched again on PET-MAD alone, about three times as hard and from another seed. In rev-vdW-DF2 its top was over 0.1 eV lower (about 14% of a typical barrier) in 24, and that much higher in 11. Only 10 of the lower ones were converged saddles that lead to the products, and those were at most 0.5 eV lower.", "As a test of the program alone, VASP made r²SCAN+rVV10 single points on the same structures for 1099 steps of smaller fragments without spin. Its barriers differed from our DFT code's by a mean 0.004 eV (0.6% of their mean size), and by at most 0.03."], "outcome": "The top is a saddle that was converged on DFT's forces, with a negative curvature along its mode. DFT relaxations from its two sides gave the structures before and after it. Those could stop at 0.05 eV/Å, so either may be a shelf and no true minimum.", "top_above_the_reactants_eV": {"rev-vdW-DF2": 1.14, "r²SCAN+rVV10": 1.2, "optB88-vdW": 1.12, "RPBE": 1.2, "range": "0.08 eV, 7% of their mean size (0.08 eV without RPBE)"}, "reaction_energy_eV": {"rev-vdW-DF2": 1.01, "r²SCAN+rVV10": 1.08, "optB88-vdW": 1.0, "RPBE": 1.11, "range": "0.11 eV, 10% of their mean size (0.08 eV without RPBE)", "signs": "agree"}, "rates": {"about": "By transition-state theory, at kT/h over the highest in free energy of the top and the two sides, with no tunnelling, diffusion or count of equivalent paths. Where two fragments meet, a constant is per site, and is to be multiplied by both coverages. The adsorbate's atoms vibrate harmonically on a rigid slab, with imaginary modes and those under 50 cm⁻¹ raised to that, which understates the entropy of what is loosely bound.", "°C": [200, 300, 400], "forward": {"rev-vdW-DF2_zero_point_change_to_the_top_eV": -0.12, "rev-vdW-DF2_prefactor_over_the_top_at_300_°C_per_s": "8.4e+11", "log10_rate_constant_per_s": {"rev-vdW-DF2": [1.1, 2.9, 4.3], "r²SCAN+rVV10": [0.4, 2.4, 3.8], "optB88-vdW": [1.2, 3.1, 4.4], "RPBE": [0.4, 2.4, 3.8], "range": [0.8, 0.7, 0.6], "range_without_RPBE": [0.8, 0.7, 0.6]}}, "backward": {"rev-vdW-DF2_zero_point_change_to_the_top_eV": 0.0, "rev-vdW-DF2_prefactor_over_the_top_at_300_°C_per_s": "1.7e+12", "log10_rate_constant_per_s": {"rev-vdW-DF2": [10.8, 11.0, 11.2], "r²SCAN+rVV10": [11.0, 11.2, 11.3], "optB88-vdW": [10.9, 11.1, 11.3], "RPBE": [11.3, 11.4, 11.5], "range": [0.5, 0.4, 0.3], "range_without_RPBE": [0.2, 0.2, 0.1]}}}, "in_rev-vdW-DF2": {"apart": {"H2O*": "O to 1 Mo", "Br*": "Br to 2 Mo", "HBr*": "Br to 2 Mo", "OH*": "O to 2 Mo"}, "along_the_path": {"before": {"eV_against_the_top_on_the_structures_mesh": -1.08, "parting_O1–H3_Å": 0.98, "forming_H3–Br4_Å": 3.46, "bonded": "O to 1 Mo; Br to 2 Mo"}, "top": {"eV_against_the_top_on_the_structures_mesh": 0.0, "parting_O1–H3_Å": 1.73, "forming_H3–Br4_Å": 1.52, "bonded": "O to 2 Mo; Br to 1 Mo"}, "after": {"eV_against_the_top_on_the_structures_mesh": -0.03, "parting_O1–H3_Å": 2.78, "forming_H3–Br4_Å": 1.47, "bonded": "O to 2 Mo; Br to 1 Mo"}}, "at_the_top": {"bonds_to_the_slab_Å": {"O1–Mo(s)": [2.19, 2.21], "Br4–Mo(s)": [2.79]}, "own_bonds_Å": {"O1–H2": 0.98, "H3–Br4": 1.52}, "bader_charge_e": -0.63, "bader_charges_e": {"O1": -1.17, "H2": 0.55, "H3": 0.25, "Br4": -0.27}, "work_function_eV": {"clean": 4.45, "with_it": 4.1}, "d_band_centre_of_the_bonded_atoms_when_clean_eV": -0.15, "largest_move_of_a_slab_atom_Å": 0.13, "wavenumbers_cm-1": "72i 29 86 128 169 344 511 572 641 825 1600 3606", "structure_Å": "O1 0.00 0.00 1.78; H2 -0.61 -0.55 2.31; H3 1.48 -0.68 2.36; Br4 2.64 -1.64 2.57; Mo(s) -1.12 0.91 0.11; Mo(s) 0.78 -1.01 0.00; Mo(s) 2.84 -2.86 0.07"}}, "run_times": ["a search for a fragment's poses with the learned potential PET-MAD (69 atoms): 110 s on 16 vCPUs (AMD EPYC).", "a search for a step's saddles with the learned potential PET-MAD (70 atoms): 1,631 s on 16 vCPUs (Intel Xeon).", "rev-vdW-DF2 search for a saddle and its ends in our DFT code, with the learned potential PET-MAD choosing the steps, 2 runs (70 atoms): 437 to 816 s each on 16 vCPUs (AMD EPYC).", "rev-vdW-DF2 relaxation of a slab in our DFT code (66 atoms): 29 s on 16 vCPUs (AMD EPYC).", "rev-vdW-DF2 single point on a slab in our DFT code, with a search for lower electronic states, 3 runs (66 to 70 atoms): 16 to 617 s each on 16 vCPUs (AMD EPYC, Intel Xeon).", "r²SCAN+rVV10 single point on a slab in our DFT code, with a search for lower electronic states, 2 runs (66 to 70 atoms): 117 to 156 s each on 16 vCPUs (AMD EPYC).", "optB88-vdW single point on a slab in our DFT code, with a search for lower electronic states, 2 runs (66 to 70 atoms): 36 to 109 s each on 16 vCPUs (AMD EPYC, Intel Xeon).", "RPBE single point on a slab in our DFT code, with a search for lower electronic states, 2 runs (66 to 70 atoms): 34 to 87 s each on 16 vCPUs (AMD EPYC, Intel Xeon).", "searches for saddles and their ends with a learned potential, and not DFT (70 atoms): 57 s on one shared H100.", "rev-vdW-DF2 force constants of an adsorbate by finite differences in our DFT code (70 atoms): 313 s on 16 vCPUs (AMD EPYC)."]}